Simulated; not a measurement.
{"material": "amorphous SiO₂/largely crystalline HfO₂ with an oxide layer of 75% Al and 25% Li", "family": "dipole layers between amorphous silica and largely crystalline hafnia", "design": {"dopant": "Al", "codopant": "Li", "share": 25}, "added_cations_1e14_per_cm2": {"Al": 5.44, "Li": 1.81}, "method": "Learned potentials made this structure. NEP89 quenched the two films, and PET-MAD relaxed them, and then, with every mass set to 25 u, melted the middle of the stack at 5000 K, held it at 3200 K for 4.5 ps, cooled it to 1400 K in 9 ps and then to 100 K, and relaxed it. r²SCAN at 500 eV (PAW, Γ point, dipole correction) then relaxed it for up to 12 steps, towards 0.12 eV/Å. Atoms tagged 0 stayed where the potentials put them, and those tagged 2 moved as one body. The undoped stacks' and crystalline oxides' values were calculated beforehand in the DFT code, with the same PAW files. A threshold shift is the vacuum step of a blank, which is the same stack with a layer of HfO₂, less this stack's.", "check_against_measurements": "This method missed its check: for six elements, differences between mean shifts were 0.32 V off, where 0.25 was allowed and predicting no change gives 0.44. That supports a large change's direction, and not its size. The other quantities are unchecked. Measured with Al alone, in other stacks: +40 mV for each 10¹⁴/cm² (Suarez-Segovia et al., IEEE Electron Device Letters), and +0.12 V for 0.56 nm of its oxide (Zheng et al., IEEE Transactions on Electron Devices, 2022). No measured shift was compared for Li.", "limits": "There is no silicon channel, gate metal or fixed charge, and the layer was put at the interface by hand. The potentials have no explicit long-range electrostatics. PET-MAD's energies favour large dipoles more than r²SCAN's do, so it probably exaggerates differences between layers. The slab's free faces can set its gap. The melt's height is fixed by an assumed volume for each oxide, which the added thickness mostly repeats.", "note": "This is one small glass. Its step scatters from glass to glass by 0.6 to 1.2 V, depending on the layer, so only the mean of many is a prediction. A state's shares are as the DFT code divides it among the atoms, and another division would give other shares.", "zero_of_the_shifts": "The blank only adds HfO₂ to HfO₂, which should shift nothing, yet its vacuum step lies 0.26 ± 0.05 V from that of the stack with no layer, for an unknown cause. So the zero of these shifts is unsure by about that much, and those from the blank were mostly more negative than the measured ones.", "threshold_shift_of_all_cells_V": {"mean": -0.305, "standard_error": 0.081, "cells": 128, "mean_from_the_stack_with_no_layer": -0.041}, "r2SCAN": {"vacuum_step_hafnia_less_silica_eV": -0.05, "slab_gap_eV": 3.682, "highest_filled_state_shares": {"Si": 0.01, "O": 0.94, "Hf": 0.01, "Al": 0.04, "Li": 0.0}, "lowest_empty_state_shares": {"Si": 0.31, "O": 0.65, "Hf": 0.01, "Al": 0.0, "Li": 0.02}, "threshold_shift_V": -1.343, "largest_force_left_eV_per_angstrom": 0.118, "dopants": {"Al": {"effective_coordination_number": 4.03, "oxygen_bond_angstrom": 1.765, "share_of_its_oxygens_on_Si": 0.38, "share_of_its_oxygens_on_Hf": 0.67}, "Li": {"effective_coordination_number": 2.96, "oxygen_bond_angstrom": 1.998, "share_of_its_oxygens_on_Si": 0.83, "share_of_its_oxygens_on_Hf": 0.5}}, "Si_O_Si_bridges": 43, "oxygens_on_one_Si": 10, "O_O_bonds": 0}, "structure_from_the_learned_potentials": {"cell_angstrom": [10.5, 10.5, 28.0], "elements": "Si O O O O O O O O O Si Si O Si O O O O O Si O O Si Si Si O O Si O O O O O Si Si Si Si O O O Si O Si O O Si O Si O O O O O O O Si Si O O Si O Si Si O O Si O O O O O Si Hf Hf O Hf Hf O O O Hf O Hf O O O O O O O O O O O Hf Hf O O O O O O O O O O O Hf O O O Hf O Hf Hf O Hf O O Hf O Hf Hf O O Hf O O Hf O O Hf Hf O Hf O O O Hf O Hf O O Hf O O Al Al O Li O O Al O Al Al O Li O Al O O", "tags": "010010000000111110100001100110100011110101010110101010110010011000011110111212122212222222211122112221121221121212111212122211122111212111121221111111111111111111", "positions_angstrom": [[1.001, 0.464, 6.283], [0.794, 9.675, 10.376], [0.733, 9.462, 5.656], [10.414, 1.648, 5.942], [3.014, 8.877, 11.863], [9.079, 9.995, 8.62], [3.467, 5.588, 7.495], [7.79, 6.24, 5.295], [2.524, 7.428, 5.67], [0.857, 7.606, 7.608], [3.625, 1.691, 6.747], [9.263, 5.832, 5.878], [3.076, 2.255, 17.832], [4.203, 8.187, 11.015], [6.08, 2.007, 12.696], [7.268, 0.404, 14.697], [8.121, 6.522, 11.425], [1.061, 4.887, 7.845], [1.294, 0.175, 12.873], [0.24, 6.236, 8.238], [2.949, 3.075, 7.234], [9.174, 3.035, 7.975], [0.988, 7.881, 6.006], [9.064, 5.411, 10.588], [3.495, 5.027, 10.996], [4.939, 6.402, 5.347], [7.831, 2.153, 5.917], [9.385, 2.348, 11.038], [10.276, 6.208, 9.818], [4.55, 7.909, 7.427], [4.955, 1.521, 10.317], [6.599, 3.22, 7.975], [0.977, 0.293, 7.889], [2.572, 4.368, 8.108], [6.898, 1.884, 14.102], [0.041, 0.115, 9.239], [2.757, 4.435, 13.852], [7.546, 8.955, 10.463], [10.41, 6.859, 5.285], [7.938, 7.634, 14.671], [3.802, 6.824, 6.462], [7.935, 2.395, 10.225], [9.294, 2.764, 6.351], [7.885, 4.885, 9.54], [5.089, 1.95, 6.079], [6.918, 7.562, 10.981], [2.822, 4.317, 9.687], [7.906, 3.385, 8.952], [2.6, 5.038, 12.304], [3.947, 0.714, 7.98], [5.6, 7.916, 11.908], [9.305, 6.053, 7.502], [10.364, 1.572, 9.957], [6.349, 5.993, 7.457], [3.729, 6.637, 10.618], [4.824, 2.377, 11.709], [7.565, 9.588, 8.951], [6.233, 4.165, 5.52], [0.684, 8.035, 12.544], [6.339, 5.727, 5.85], [6.504, 0.295, 8.725], [4.935, 0.339, 9.236], [1.399, 9.314, 11.893], [2.498, 0.951, 5.835], [7.126, 8.416, 7.932], [6.422, 2.822, 6.388], [9.533, 4.225, 5.626], [9.661, 4.011, 11.19], [6.077, 6.885, 9.71], [3.443, 1.921, 12.305], [4.576, 9.312, 9.843], [5.906, 7.376, 8.162], [1.68, 3.535, 18.536], [8.702, 3.327, 18.434], [1.613, 10.375, 17.206], [8.604, 7.326, 22.286], [4.987, 8.798, 18.44], [1.6, 8.58, 20.702], [3.324, 9.705, 19.195], [1.604, 0.606, 20.896], [3.353, 9.992, 21.185], [5.103, 8.58, 20.704], [6.57, 6.975, 16.106], [10.356, 6.176, 22.709], [3.353, 3.369, 22.656], [8.603, 5.854, 20.9], [10.353, 8.616, 22.658], [5.102, 3.33, 20.7], [6.849, 3.368, 22.656], [6.853, 8.619, 22.661], [3.354, 0.929, 22.71], [0.027, 7.459, 18.607], [3.375, 4.582, 19.137], [9.379, 1.489, 12.357], [3.354, 4.741, 21.185], [10.353, 9.991, 21.188], [9.503, 5.45, 13.998], [4.613, 10.301, 17.097], [10.354, 3.368, 22.654], [6.852, 0.929, 22.715], [1.604, 3.331, 20.7], [6.857, 9.581, 18.953], [10.251, 4.644, 19.041], [3.354, 6.178, 22.712], [2.853, 7.685, 17.643], [8.602, 8.58, 20.704], [5.105, 0.605, 20.896], [10.239, 0.731, 17.007], [5.362, 6.966, 17.808], [5.102, 5.855, 20.897], [9.057, 9.592, 16.715], [6.853, 9.991, 21.19], [0.238, 7.254, 15.78], [1.605, 7.326, 22.284], [5.037, 3.463, 18.575], [2.516, 5.738, 14.802], [6.485, 0.649, 16.82], [8.602, 0.604, 20.901], [8.288, 1.603, 17.397], [5.104, 2.076, 22.284], [4.677, 4.43, 16.799], [8.603, 2.077, 22.285], [5.103, 7.326, 22.286], [6.852, 6.18, 22.71], [5.834, 1.758, 18.283], [3.447, 6.09, 16.631], [4.729, 6.949, 15.301], [10.354, 0.929, 22.71], [1.604, 2.078, 22.283], [8.277, 6.891, 17.482], [10.242, 9.939, 19.028], [1.563, 8.865, 18.577], [6.852, 4.742, 21.185], [0.104, 2.266, 18.272], [10.354, 4.742, 21.184], [1.607, 5.04, 17.198], [6.906, 4.256, 18.957], [9.107, 4.322, 16.664], [8.7, 8.584, 18.486], [1.606, 5.856, 20.893], [10.26, 6.003, 17.242], [3.349, 8.62, 22.655], [8.602, 3.33, 20.701], [9.923, 7.354, 14.027], [6.874, 5.053, 15.308], [6.673, 9.046, 16.382], [8.091, 9.347, 15.145], [5.454, 4.0, 15.29], [4.346, 4.082, 13.992], [3.502, 7.182, 13.944], [5.95, 2.281, 15.436], [9.418, 9.479, 13.949], [3.131, 0.763, 16.784], [1.809, 3.166, 14.029], [10.139, 0.535, 13.612], [8.512, 4.394, 14.938], [10.458, 1.236, 15.164], [5.909, 4.932, 9.537], [4.849, 4.035, 11.157], [2.456, 1.555, 13.7], [8.086, 2.928, 14.14], [3.162, 0.892, 15.085]]}, "structure_after_r2SCAN": {"cell_angstrom": [10.5, 10.5, 28.0], "elements": "Si O O O O O O O O O Si Si O Si O O O O O Si O O Si Si Si O O Si O O O O O Si Si Si Si O O O Si O Si O O Si O Si O O O O O O O Si Si O O Si O Si Si O O Si O O O O O Si Hf Hf O Hf Hf O O O Hf O Hf O O O O O O O O O O O Hf Hf O O O O O O O O O O O Hf O O O Hf O Hf Hf O Hf O O Hf O Hf Hf O O Hf O O Hf O O Hf Hf O Hf O O O Hf O Hf O O Hf O O Al Al O Li O O Al O Al Al O Li O Al O O", "tags": "010010000000111110100001100110100011110101010110101010110010011000011110111212122212222222211122112221121221121212111212122211122111212111121221111111111111111111", "positions_angstrom": [[1.001, 0.464, 6.283], [0.74, 9.694, 10.366], [0.733, 9.462, 5.656], [10.414, 1.648, 5.942], [2.916, 8.974, 11.88], [9.079, 9.995, 8.62], [3.467, 5.588, 7.495], [7.79, 6.24, 5.295], [2.524, 7.428, 5.67], [0.857, 7.606, 7.608], [3.625, 1.691, 6.747], [9.263, 5.832, 5.878], [2.44, 2.56, 17.654], [4.134, 8.318, 11.035], [5.818, 2.207, 12.538], [6.964, 0.712, 14.486], [8.082, 6.559, 11.406], [1.061, 4.887, 7.845], [1.107, 0.308, 12.825], [0.24, 6.236, 8.238], [2.949, 3.075, 7.234], [9.174, 3.035, 7.975], [0.988, 7.881, 6.006], [9.035, 5.456, 10.566], [3.352, 5.233, 10.934], [4.939, 6.402, 5.347], [7.831, 2.153, 5.917], [9.36, 2.41, 11.004], [10.255, 6.255, 9.808], [4.55, 7.909, 7.427], [4.91, 1.737, 10.158], [6.599, 3.22, 7.975], [0.977, 0.293, 7.889], [2.572, 4.368, 8.108], [6.604, 2.182, 13.953], [0.02, 0.146, 9.231], [2.235, 4.596, 13.607], [7.526, 8.977, 10.466], [10.41, 6.859, 5.285], [7.523, 7.868, 14.355], [3.802, 6.824, 6.462], [7.912, 2.404, 10.205], [9.294, 2.764, 6.351], [7.87, 4.898, 9.523], [5.089, 1.95, 6.079], [6.862, 7.605, 10.998], [2.738, 4.385, 9.683], [7.906, 3.385, 8.952], [2.311, 5.37, 12.121], [3.947, 0.714, 7.98], [5.536, 7.989, 11.886], [9.305, 6.053, 7.502], [10.35, 1.603, 9.946], [6.349, 5.993, 7.457], [3.654, 6.81, 10.507], [4.602, 2.549, 11.55], [7.565, 9.588, 8.951], [6.233, 4.165, 5.52], [0.623, 8.171, 12.64], [6.339, 5.727, 5.85], [6.504, 0.295, 8.725], [4.942, 0.427, 9.235], [1.301, 9.43, 11.907], [2.498, 0.951, 5.835], [7.126, 8.416, 7.932], [6.422, 2.822, 6.388], [9.533, 4.225, 5.626], [9.648, 4.06, 11.146], [6.062, 6.908, 9.713], [3.205, 2.004, 12.028], [4.539, 9.456, 9.904], [5.906, 7.376, 8.162], [1.027, 3.876, 18.277], [8.012, 3.645, 18.218], [1.017, 10.652, 16.951], [7.909, 7.72, 21.99], [4.221, 9.035, 18.192], [0.906, 8.974, 20.406], [2.611, 10.083, 18.907], [0.909, 1.0, 20.601], [2.658, 10.387, 20.89], [4.408, 8.975, 20.408], [5.905, 7.31, 15.697], [9.662, 6.57, 22.414], [2.658, 3.764, 22.361], [7.909, 6.248, 20.604], [9.658, 9.01, 22.363], [4.407, 3.724, 20.405], [6.154, 3.762, 22.36], [6.158, 9.013, 22.366], [2.66, 1.324, 22.414], [-0.664, 7.746, 18.402], [2.726, 4.971, 18.815], [9.221, 1.584, 12.31], [2.659, 5.135, 20.89], [9.658, 10.385, 20.892], [9.179, 5.736, 14.102], [4.031, 10.529, 16.866], [9.659, 3.762, 22.359], [6.158, 1.323, 22.419], [0.909, 3.725, 20.405], [6.179, 9.887, 18.53], [9.577, 5.008, 18.768], [2.659, 6.573, 22.417], [2.336, 7.95, 17.527], [7.908, 8.975, 20.408], [4.41, 0.999, 20.6], [9.612, 1.035, 16.89], [4.785, 7.262, 17.431], [4.407, 6.249, 20.601], [8.312, 9.948, 16.509], [6.158, 10.385, 20.894], [-0.188, 7.723, 15.738], [0.91, 7.72, 21.988], [4.375, 3.721, 18.306], [1.886, 5.807, 14.612], [5.989, 0.81, 16.62], [7.908, 0.998, 20.605], [7.68, 1.899, 17.242], [4.409, 2.47, 21.988], [4.096, 4.683, 16.519], [7.908, 2.471, 21.99], [4.408, 7.72, 21.99], [6.157, 6.574, 22.414], [5.196, 2.05, 17.941], [2.856, 6.325, 16.423], [4.009, 7.181, 14.975], [9.659, 1.323, 22.415], [0.91, 2.472, 21.988], [7.629, 7.245, 17.132], [9.592, 10.256, 18.736], [0.908, 9.129, 18.283], [6.157, 5.136, 20.89], [-0.54, 2.602, 18.087], [9.66, 5.136, 20.889], [0.944, 5.371, 16.946], [6.218, 4.586, 18.689], [8.408, 4.628, 16.494], [8.043, 8.86, 18.23], [0.911, 6.25, 20.598], [9.593, 6.305, 17.001], [2.654, 9.014, 22.36], [7.908, 3.724, 20.406], [9.593, 7.634, 13.958], [6.283, 5.347, 14.933], [6.013, 9.318, 15.797], [7.6, 9.586, 14.84], [4.929, 4.213, 15.057], [3.785, 4.148, 13.795], [2.58, 7.319, 13.643], [5.597, 2.572, 15.222], [9.095, 9.686, 13.807], [2.562, 1.058, 16.622], [1.297, 3.311, 13.483], [9.931, 0.692, 13.586], [7.961, 4.715, 14.765], [10.018, 1.506, 15.082], [5.909, 4.959, 9.707], [4.689, 4.235, 11.143], [2.183, 1.792, 13.431], [7.761, 3.255, 13.893], [2.74, 1.363, 14.957]]}, "run_times": ["melt and quench of 2 cells with the learned potential PET-MAD, 64 runs (162 atoms): 2,732 to 5,122 s each on 4 vCPUs (AMD EPYC, Intel Xeon).", "r²SCAN relaxation, 128 runs (162 atoms): 128 to 1,038 s each on 16 vCPUs (AMD EPYC, Intel Xeon).", "HSE06 single point, 4 runs (162 atoms): 562 to 957 s each on 16 vCPUs (AMD EPYC, Intel Xeon)."]}